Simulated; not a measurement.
{"formula": "Cs3CrS4", "space_group": "Cm", "property": "relaxed structure and formation energy", "method": {"name": "r²SCAN+rVV10", "program": "dft"}, "notes": ["A learned potential took the relaxation's first steps, and DFT finished it. No distortion of lower symmetry was looked for, except any that an order of spins or orbitals brings, so the crystal may be unstable against one.", "The hull is built from a list of measured and predicted phases of these elements, in the same method. Most of those were relaxed by a learned potential and then loosely by DFT, which in a few left the potential's cell as it was.", "In our tests the cohesive energies of 22 transition metals missed by 0.4 eV per atom on average, and a compound carries its elements' errors in proportion.", "The states at the Fermi level are averaged over about 0.1 eV.", "A label such as Cs1 counts that element's sites, in the structure's order.", "The formation energy is relative to bcc Cs, antiferromagnetic bcc Cr and orthorhombic S₈.", "Without a U, r²SCAN+rVV10 can turn an insulating sulfide or selenide with moments into a metal, as r²SCAN did GaV₄S₈ in our tests, though most such metals had no gap in HSE06 either.", "r²SCAN+rVV10 can give a metal moments that are too large, or that the real one lacks, and can choose the wrong order."], "caution": "Some of these results are doubtful; see the notes after them.", "values": {"formation_energy_eV_per_atom": -1.157, "energy_above_hull_meV_per_atom": 60, "cohesive_energy_eV_per_atom": 3.46, "band_gap_eV": 0.0, "states_at_fermi_level_per_eV_per_atom": 0.31, "unenhanced_sommerfeld_coefficient_mJ_per_K2_per_mol_of_atoms": 0.73, "density_g_per_cm3": 3.73, "volume_Å3_per_atom": 32.23, "magnetic_order": "antiferromagnetic", "kind_of_order_is_decided_in_this_method": false, "net_moment_μB_per_formula_unit": 0.0, "dimensions_of_bonding": 3, "is_polar": true, "nearest_neighbours_Å": {"Cr–S": 2.12, "Cs–S": 3.31}, "neighbours": {"Cs1": "7 S at 3.31 to 3.83 Å", "Cs2": "7 S at 3.35 to 3.81 Å", "Cr": "4 S (3 at 2.12 and 1 at 2.16 Å) [CrS₄ tetrahedron]", "S1": "1 Cr at 2.12 Å and 5 Cs (1 at 3.31, 2 at 3.47 and 2 at 3.76 Å)", "S2": "1 Cr at 2.16 Å and 6 Cs at 3.42 to 3.83 Å", "S3": "1 Cr at 2.12 Å and 5 Cs at 3.35 to 3.77 Å"}, "lowest_mixture_of_other_formulas": [{"formula": "Cs2CrS3", "space_group": "C2/m", "share_of_atoms": 0.75, "formation_energy_eV_per_atom": -1.224, "structure_is_from": "our own calculations"}, {"formula": "Cs2S2", "space_group": "Pbam", "share_of_atoms": 0.25, "formation_energy_eV_per_atom": -1.16, "structure_is_by_analogy": true}], "energy_above_that_mixture_meV_per_atom": 51}, "structure": {"cell": {"a": 8.14, "b": 10.346, "c": 6.588, "beta": 111.63}, "sites": [["Cs", "2a", 0, 0, 0], ["Cs", "4b", 0.2124, 0.2117, 0.5745], ["Cr", "2a", 0.5416, 0, 0.1187], ["S", "2a", 0.5627, 0, 0.8077], ["S", "2a", 0.8005, 0, 0.3746], ["S", "4b", 0.392, 0.1647, 0.1357]], "relaxed_in": "r²SCAN+rVV10", "before_relaxation": {"source": "a calculated one, made by putting other elements into a structure from the Materials Project or the Crystallography Open Database and relaxing it with the learned potential PET-OMat", "space_group": "I-43m", "cell": {"a": 8.384}, "sites": [["Cs", "6b", 0, 0.5, 0.5], ["Cr", "2a", 0, 0, 0], ["S", "8c", 0.1472, 0.1472, 0.1472]]}}, "notes_on_the_results": {"notes": ["The crystal's structure is within 0.1 Å of space group R3m.", "The crystal's relaxation began in space group I-43m with 8 atoms in the primitive cell, and didn't keep that symmetry.", "The crystal lies 60 meV per atom above another structure of this formula, one from Alexandria in space group Pnma. That structure has a formation energy of −1.216 eV per atom and 32.9 Å³ per atom, and is listed with 32 atoms in its primitive cell. On its own mesh of k-points, that structure's gap is zero in r²SCAN+rVV10 (a full calculation may find another magnetic order, and a gap that differs by about 1 eV).", "The Cs₂S₂ in the mixture lies 13 meV per atom below a measured form, which is in space group Immm (COD 1529661).", "The magnetic order is undecided, since a start with parallel spins from this structure ends lower.", "Against the structure on which the magnetic orders were first compared, the lowest one's relaxation strains the crystal by up to 14.9% and shifts atoms by up to 0.61 Å.", "Relaxed from the crystal's structure, a start with parallel spins ends as low or lower, so the magnetic order is in doubt.", "The starting structure's symmetry leaves electrons in a partly filled degenerate level, so strains that split it were tried too, and led to this state."], "on_the_method": {"known_error": "On compounds with a large volume per atom in our tests, it missed measured formation enthalpies by 0.06 eV per atom and volumes by 1.7% on average. Its competing phases and elements may have used any of our builds. Put on one zero, their energies agreed within 0.13 meV per atom in nine of ten, but about one magnetic run in fifty ended in another state."}}, "run_times": {"relaxation_and_ground_state": ["r²SCAN+rVV10 single point, 10 runs (8 atoms): from 6 s to 25 s (both of those: 4×4×4 k-mesh, spin-polarised, light settings) on 4 vCPUs, summing to 2.4 min.", "r²SCAN+rVV10 single point, 14 runs (spin-polarised): from 9 s (8 atoms, 392 k-points) to 51 s (16 atoms, 180 k-points) on 16 vCPUs, summing to 5.4 min.", "r²SCAN+rVV10 relaxation, 6 runs (spin-polarised): from 10 s (8 atoms, 6×6×6 k-mesh, 5 steps) to 49 s (16 atoms, 75 k-points, 4 steps) on 16 vCPUs, summing to 3.5 min.", "r²SCAN+rVV10 single point with band energies (16 atoms, 180 k-points, bands at 114 k-points, spin-polarised): 63 s on 16 vCPUs (AMD EPYC).", "Together these used 2.8 vCPU-hours."]}}